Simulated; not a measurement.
{"formula": "Rb2TiF6", "space_group": "Fm-3m", "property": "Seebeck coefficient against doping and temperature", "of": {"carriers": "holes"}, "method": {"name": "Boltzmann equation at a constant relaxation time, on r²SCAN's bands with spin–orbit coupling", "program": "The DFT code and BoltzTraP2 26.3.1", "known_error": "In our only tests with gaps over 1 eV in r²SCAN, on three oxides and TiCoSb, whose gaps reach 2.2 eV, it fell short of all 14 measured coefficients, typically by a third."}, "notes": ["BoltzTraP2 interpolated the bands from 16 k-points that symmetry leaves distinct, and misses further points near the edges by about 1 meV.", "Each mass is that of one parabolic band with as many holes and the same conductivity or Seebeck coefficient.", "While one sign of carrier conducts, the coefficient depends on how the relaxation time changes with energy, and not on its length. The second set of values has scattering in proportion to the density of states, which in doped crystals missed measurements by more, nearly always falling short, and sometimes had the wrong sign.", "Doping only moves the Fermi level in the static crystal's bands, which is crude at 10²¹ per cm³. Phonon drag and polarons are left out, and whether the crystal can be so doped or so heated isn't calculated.", "The remaining notes are on the crystal's structure and ground state.", "The gap of a halide in r²SCAN is typically 25 to 35% too narrow, by our tests."], "caution": "Some of these results are doubtful; see the notes after them.", "structure": {"cell": {"a": 8.574}, "sites": [["Rb", "8c", 0.25, 0.25, 0.25], ["Ti", "4a", 0, 0, 0], ["F", "24e", 0.2182, 0, 0]], "relaxed_in": "r²SCAN", "starting_structure": "a calculated one from the Materials Cloud three-dimensional crystals database, as copied in the data set Massive Atomic Diversity"}, "values": {"net_doping_per_cm3": [1e+18, 1e+19, 1e+20, 1e+21], "seebeck_coefficient_microvolt_per_K": {"300 K": [856, 657, 459, 260], "600 K": [892, 694, 496, 296], "900 K": [914, 715, 517, 318]}, "seebeck_coefficient_with_scattering_by_density_of_states_microvolt_per_K": {"300 K": [823, 625, 427, 231], "600 K": [882, 684, 486, 288], "900 K": [920, 722, 523, 325]}, "conductivity_over_relaxation_time_1e18_per_ohm_m_s": {"300 K": [0.0022, 0.022, 0.22, 2.1], "600 K": [0.0013, 0.013, 0.13, 1.3], "900 K": [0.00094, 0.0094, 0.094, 0.91]}, "fermi_level_below_the_valence_band_top_eV": {"300 K": [-0.2, -0.15, -0.09, -0.02], "600 K": [-0.46, -0.34, -0.22, -0.1], "900 K": [-0.73, -0.55, -0.37, -0.19]}, "conductivity_mass_in_electron_masses": {"300 K": [13, 13, 13, 13], "600 K": [21, 21, 21, 22], "900 K": [30, 30, 30, 31]}, "seebeck_mass_in_electron_masses": {"300 K": [17, 17, 16, 16], "600 K": [11, 11, 11, 11], "900 K": [8.6, 8.6, 8.6, 8.4]}, "highest_power_factor_over_relaxation_time_1e10_W_per_m_K2_s": {"300 K": 14, "600 K": 11, "900 K": 9.2}, "doping_at_that_power_factor_per_cm3": {"300 K": 1e+21, "600 K": 1e+21, "900 K": 1e+21}, "seebeck_coefficient_at_that_power_factor_microvolt_per_K": {"300 K": 260, "600 K": 296, "900 K": 318}, "gap_of_these_bands_eV": 5.64}, "ground_state": {"method": "r²SCAN", "program": "dft", "energy_above_hull_meV_per_atom": 19, "magnetic_order": "none"}, "notes_on_the_results": {"notes": ["The holes are so heavy that they may hop rather than move in bands, which the calculation assumes.", "The bands have a gap of 5.64 eV, against a gap of 5.65 eV without spin–orbit coupling.", "Within 0.3 eV of their top, the valence bands have maxima at Γ (one valley, shared by 2 bands), at Γ (one valley, 0.03 eV lower) and at Γ (one valley, shared by 2 bands, 0.26 eV lower).", "The highest power factor is sought among the dopings of 10¹⁷ to 10²¹ per cm³ that give the coefficient the carriers' own sign, and leave the Fermi level within 0.5 eV of the gap. At 300, 600 and 900 K it is still rising at one of those limits.", "The remaining notes are on the crystal's structure and ground state.", "The crystal lies 19 meV per atom above another structure of this formula, one built by analogy with a form of Rb₂HfF₆, in space group P-3m1."]}, "run_times": {"this_property": ["r²SCAN+SOC single point with band energies (9 atoms, 4×4×4 k-mesh, bands at 16 k-points): 11 s on 4 vCPUs (AMD EPYC).", "r²SCAN+SOC single point with band energies (9 atoms, 4×4×4 k-mesh, bands at 24 k-points): 8 s on 16 vCPUs (Intel Xeon).", "BoltzTraP2, band interpolation and Boltzmann transport (9 atoms, 12 bands, 16 irreducible k-points): 7 s on 4 vCPUs (AMD EPYC).", "BoltzTraP2, band interpolation and search for valleys (9 atoms, 12 bands, 16 irreducible k-points): 4 s on 4 vCPUs (AMD EPYC).", "Together these used 3.6 vCPU-minutes."]}}